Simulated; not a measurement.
{"material": "amorphous Sb₃₉Te₆₁", "nominal_atomic_percent": {"Sb": 39.0, "Te": 61.0}, "how_its_cells_were_made": "A learned potential (a NEP) cooled 6 melts of about 100 atoms (starting temperature 1200 K) at 2.1 to 6.3 K/ps, under 0.3 GPa, and another, PET-MAD, annealed them. VASP, in r²SCAN+rVV10 without spin, then relaxed each glass's atoms and volume at 0 K. The melts were cooled under a load, which was chosen to bring six trial glasses near their measured densities. So fast a quench leaves more disorder than a real glass has, and the composition may really crystallise or unmix.", "cell": "Number 5 of 6. One cell's values scatter about the glass's.", "atoms_in_the_cell": {"Sb": 38, "Te": 60}, "structure": {"method": "A learned potential's quench, last relaxed in r²SCAN+rVV10 by our DFT code.", "cubic_cell_side_angstrom": 15.13, "positions_angstrom": {"Sb": [[3.01, 0.45, 11.55], [7.98, 4.72, 11.33], [5.3, 3.04, 3.68], [3.06, 3.87, 14.96], [14.53, 5.79, 3.15], [5.96, 10.72, 3.98], [14.52, 13.66, 12.47], [13.97, 4.38, 8.54], [9.39, 8.98, 6.69], [0.64, 11.11, 8.54], [2.32, 1.66, 7.48], [0.29, 13.21, 1.56], [11.15, 3.81, 2.53], [6.75, 0.34, 11.23], [3.2, 6.92, 3.34], [7.52, 14.66, 2.81], [2.5, 4.4, 10.7], [7.17, 0.75, 6.58], [13.71, 13.06, 9.11], [12.6, 0.16, 4.1], [11.3, 1.99, 10.68], [9.71, 8.5, 2.33], [8.51, 4.47, 6.91], [11.83, 8.14, 8.09], [12.75, 1.15, 15.03], [5.56, 11.46, 11.64], [2.48, 6.47, 7.62], [6.9, 11.72, 0.13], [12.07, 12.31, 6.82], [0.06, 9.79, 11.13], [1.84, 11.19, 5.04], [6.52, 6.55, 4.16], [10.63, 8.2, 11.61], [4.06, 13.99, 8.09], [11.89, 4.84, 13.24], [8.98, 14.31, 12.72], [13.5, 9.56, 1.27], [7.19, 4.54, 1.19]], "Te": [[1.13, 7.16, 1.4], [10.82, 15.05, 6.66], [6.73, 13.57, 9.13], [9.31, 6.34, 4.65], [8.09, 13.49, 5.34], [0.88, 1.72, 9.98], [6.92, 9.11, 1.68], [5.28, 13.86, 13.19], [14.76, 0.8, 2.02], [3.48, 8.8, 9.22], [8.12, 7.58, 12.96], [0.82, 3.94, 6.53], [13.82, 9.63, 6.83], [5.75, 8.55, 5.92], [10.95, 10.04, 0.21], [12.92, 1.24, 7.98], [2.61, 12.88, 10.27], [10.03, 2.2, 13.29], [10.6, 5.53, 10.55], [8.38, 2.56, 9.34], [13.13, 7.41, 12.8], [13.74, 2.97, 12.18], [1.11, 11.53, 13.13], [12.8, 2.94, 4.65], [10.86, 14.33, 10.63], [0.94, 5.31, 13.01], [12.73, 11.24, 11.1], [1.78, 13.9, 4.05], [12.22, 5.7, 6.67], [4.65, 1.61, 1.01], [12.69, 7.93, 3.49], [13.78, 11.63, 3.23], [7.63, 8.88, 10.26], [9.3, 5.99, 0.07], [6.8, 6.37, 9.28], [4.78, 0.63, 5.0], [4.6, 10.11, 13.91], [2.44, 7.75, 13.3], [8.43, 11.43, 12.32], [0.28, 6.71, 9.38], [3.36, 10.15, 2.82], [1.35, 0.33, 13.82], [8.64, 2.51, 4.85], [4.64, 2.56, 8.8], [4.21, 7.01, 11.24], [5.25, 13.15, 2.07], [7.1, 2.11, 14.82], [10.57, 1.12, 1.77], [14.82, 14.86, 6.12], [2.63, 3.99, 3.45], [4.96, 5.97, 0.14], [4.21, 11.49, 6.68], [13.42, 4.34, 0.82], [4.38, 3.18, 12.48], [9.92, 11.32, 8.32], [12.77, 13.4, 14.69], [9.27, 12.94, 1.45], [5.66, 4.71, 6.28], [10.01, 10.49, 4.4], [1.32, 7.74, 5.38]]}}, "density": {"method": "The volume that VASP's r²SCAN+rVV10 gave after the learned potential's quench.", "known_error": "It was about 4% under the measured density in 32 chalcogenide glasses and films.", "g_per_cm3": 5.89}, "thermal_conductivity": {"method": "Calculated by the harmonic theory of Allen and Feldman, in r²SCAN+rVV10 without spin, by our plane-wave PAW DFT code. That relaxed the cell's atoms again at its volume, to 0.003 eV/Å, and found its force constants by perturbation theory, at 300 eV and Γ. They were interpolated to 4×4×4 wavevectors, with the long-ranged forces of the Born charges. A mode's diffusivity sums its couplings to the others by the heat flux, and we gave that sum's delta function a Gaussian's standard deviation of 0.26 meV, which is four spacings of the lower half of the modes. The modes have Bose–Einstein statistics, and the structure is frozen at every temperature. Anharmonicity, the long free paths of sound waves, any electrons' heat and a film's interfaces are left out.", "known_error": "It usually reads low, and it failed its check on changes. For about 35 chalcogenide glasses and films at room temperature, it gave a median of about 0.75 of the measured value, and 0.6 to 1.15 for eight in ten. Most bulk selenides read about 0.7, as did Ge₂Sb₂Te₅, the best-measured film, while one laboratory's films and two Te-rich glasses mostly read high. It followed the changes among bulk Ge–Ga–Se glasses, but among like tellurides it did worse than assuming none. Other temperatures are unchecked, and many such glasses soften or crystallise below 600 K.", "at_300_k_w_per_m_k": 0.164, "along_x_y_and_z_at_300_k_w_per_m_k": [0.155, 0.18, 0.159], "by_temperature_w_per_m_k": {"100 K": 0.154, "150 K": 0.16, "200 K": 0.163, "250 K": 0.164, "300 K": 0.164, "400 K": 0.165, "500 K": 0.165, "600 K": 0.166}}, "dielectric_response": {"method": "Perturbation theory in r²SCAN+rVV10 by our DFT code, on one shifted k-point, with the ions' part from the harmonic modes at Γ. One soft mode can dominate that part in a cell.", "known_error": "These weren't checked against measurements, and defect levels in a quenched cell's gap can inflate them. In 99 chalcogenide cells the electronic constant was a median 6% above that of a method in VASP, and the static one 9%. In this cell, the program warned that the k-points may be too few for this response.", "electronic_dielectric_constant": 21.1, "static_dielectric_constant": 66.7, "mean_born_charges_e": {"Sb": 3.23, "Te": -2.04}}, "notes_on_the_results": {"remarks": ["6 of the 6 melts showed Bragg peaks at first, and ended amorphous only when cooled again, faster."]}, "run_times": ["r²SCAN+rVV10 relaxation, perturbation theory with a field and Allen–Feldman sums in our DFT code (98 atoms): 2,909 s on 16 vCPUs (AMD EPYC)."]}